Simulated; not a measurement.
{"formula": "Ag2FeGeS4", "space_group": "I-4", "property": "electric field gradients and quadrupole couplings", "method": {"name": "r²SCAN", "program": "dft", "known_error": "In our tests on 74 crystals, none a known magnet or with a U, 83 quadrupole couplings lay typically 10% from the measured ones, but small ones can be far off, and in four salts with nearly degenerate d orbitals Fe's Mössbauer splittings were mostly 1.6 to 3 times too large."}, "notes": ["The gradients are for atoms at rest. Vzz is the tensor's principal value of largest size. A coupling is the size of eQVzz/h, for the isotope's tabulated quadrupole moment Q (Stone, IAEA, INDC(NDS)-0833, 2021). A site's number counts its element's sites in the structure's order.", "The gradients are those of the magnetic state, whose order, uneven filling of the orbitals or slight distortion can give a site a gradient or an asymmetry that the structure's symmetry forbids. Where it makes a site's atoms differ, the largest is given. An NQR line leaves out the hyperfine field of that order, which would split it.", "The remaining notes are on the crystal's structure and ground state.", "r²SCAN can choose the wrong magnetic order, or give one to a crystal that really has none."], "caution": "The crystal's structure or ground state is in some doubt; see the notes after the results.", "structure": {"cell": {"a": 5.688, "c": 10.59}, "sites": [["Ag", "2a", 0, 0, 0], ["Ag", "2c", 0, 0.5, 0.25], ["Fe", "2b", 0, 0, 0.5], ["Ge", "2d", 0, 0.5, 0.75], ["S", "8g", 0.2086, 0.2564, 0.6264]], "relaxed_in": "r²SCAN", "starting_structure": "a calculated one from the Open Quantum Materials Database"}, "values": {"sites": {"Ag1": {"Vzz_1e21_V_per_m2": 2.18, "asymmetry": 0.0}, "Ag2": {"Vzz_1e21_V_per_m2": 6.4, "asymmetry": 0.01}, "Fe": {"Vzz_1e21_V_per_m2": 13.5, "asymmetry": 0.01}, "Ge": {"Vzz_1e21_V_per_m2": -0.44, "asymmetry": 0.08, "isotope": "73Ge", "quadrupole_coupling_size_MHz": 2.07, "highest_NQR_line_MHz": 0.344}, "S": {"Vzz_1e21_V_per_m2": 12.4, "asymmetry": 0.11, "Vzz_axis": "towards a neighbouring Ge", "isotope": "33S", "quadrupole_coupling_size_MHz": 20.8, "highest_NQR_line_MHz": 10.4}}}, "ground_state": {"method": "r²SCAN", "program": "dft", "energy_above_hull_meV_per_atom": 0, "magnetic_order": "antiferromagnetic"}, "notes_on_the_results": {"notes": ["Among the atoms of S, Vzz lies along 4 different directions.", "By Löwdin's projections, S's p orbital along the axis of Vzz holds 1.35 electrons, and the two across it 1.73 each on average. These counts move charge from anions to cations, so they compare only between sites with like neighbours, and to about 0.03 electron. In our tests such counts followed large changes of a gradient, but not always those of about 10%.", "The remaining notes are on the crystal's structure and ground state.", "Without a U, the gap in r²SCAN of a compound with moments on an open d shell can be several times too narrow."]}, "run_times": {"this_property": ["r²SCAN single point with electric field gradients (16 atoms, 128 k-points, spin-polarised): 1.7 min on 16 vCPUs (AMD EPYC).", "r²SCAN single point (16 atoms, 128 k-points, spin-polarised): 2.1 min on 16 vCPUs (AMD EPYC).", "Together these used 60 vCPU-minutes."]}}